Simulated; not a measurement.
{"formula": "Ti4Co3Zn", "space_group": "Pmmm", "property": "plasma frequency and Fermi velocity", "method": {"name": "r²SCAN", "program": "The DFT code and BoltzTraP2 26.3.1", "known_error": "In our tests on 28 metals, its plasma frequencies missed the measured ones by 13% in the median and were mostly too high, most of all in the magnets Fe and FeSn, at 1.7 and 2.6 times the measured."}, "notes": ["BoltzTraP2 interpolated the bands from 792 irreducible k-points. The sums over the Fermi surface are at 300 K, without spin–orbit coupling. The plasma frequency is Drude's, unscreened. All electrons are taken to have one mean free path λ, which isn't calculated. Correlations that make electrons heavier are left out.", "These are the figures of the magnetic order that is given, and can change much with that order.", "The remaining notes are on the crystal's structure and ground state.", "r²SCAN puts the magnetic metals Cr, Fe and Co too low in energy beside many of their compounds, so one that has been made can seem unstable, most of all where that element is among its competing phases.", "r²SCAN can give a metal moments that are too large, or that the real one lacks, and can choose the wrong order."], "caution": "The crystal's structure or ground state is in some doubt; see the notes after the results.", "values": {"plasma_frequency_eV": 2.85, "rms_fermi_velocity_1e5_m_per_s": 2.63, "resistivity_times_mean_free_path_1e-16_ohm_m2": 17.8, "lowest_plasma_frequency_eV": 2.52, "highest_plasma_frequency_eV": 3.29, "resistivity_times_mean_free_path_along_best_axis_1e-16_ohm_m2": 13.3, "resistivity_times_mean_free_path_along_worst_axis_1e-16_ohm_m2": 23.9, "spin_polarisation_of_current_percent": 47}, "structure": {"cell": {"a": 3.024, "b": 4.293, "c": 8.527}, "sites": [["Ti", "1a", 0, 0, 0], ["Ti", "1c", 0, 0, 0.5], ["Ti", "2r", 0, 0.5, 0.2413], ["Co", "1f", 0.5, 0.5, 0], ["Co", "2s", 0.5, 0, 0.2512], ["Zn", "1h", 0.5, 0.5, 0.5]], "relaxed_in": "r²SCAN", "starting_structure": "a calculated one from the Alexandria database"}, "ground_state": {"method": "r²SCAN", "program": "dft", "energy_above_hull_meV_per_atom": 37, "magnetic_order": "ferromagnetic", "kind_of_order_is_decided_in_this_method": false}, "notes_on_the_results": {"notes": ["The plasma frequency is 3.29 eV along a, 2.69 along b and 2.52 along c, with a root mean square of 2.85.", "The resistivity times λ is 13.3 × 10⁻¹⁶ Ω m² along a, 19.3 along b and 23.9 along c, with a harmonic mean of 17.8.", "The mean plasma frequency is 2.44 eV for the majority spin and 1.46 eV for the minority spin, which add in squares. In these sums the two spins have 0.54 and 0.08 states per eV and atom, with root-mean-square velocities of 2.42 and 3.68 × 10⁵ m/s. With one relaxation time, the current's spin polarisation is 47%, in favour of the majority spin.", "The remaining notes are on the crystal's structure and ground state.", "The magnetic order is undecided, since the lowest states are too close to rank with confidence."]}, "run_times": {"this_property": ["r²SCAN single point with band energies, 6 runs (8 atoms, 768 k-points, spin-polarised): from 14 s (bands at 320 k-points) to 24 s (bands at 396 k-points) on 16 vCPUs, summing to 1.9 min.", "BoltzTraP2, band interpolation and Boltzmann transport, 3 runs (8 atoms): from 8 s (16 bands, 130 irreducible k-points) to 10 s (15 bands, 315 irreducible k-points) on 4 vCPUs (AMD EPYC), summing to 27 s.", "Together these used 33 vCPU-minutes."]}}